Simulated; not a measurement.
{"formula": "CdZn3O4", "space_group": "P3m1", "property": "electronic permittivity and Born charges", "method": {"name": "HSE06 perturbation theory, with the ions held, on the structure from r²SCAN", "program": "dft", "known_error": "In our tests of HSE06 on 19 crystals without moments, the electronic permittivity was typically 2% from the measured one, and at worst 35% too low."}, "notes": ["The indices and the reflectance, at normal incidence, hold well below the gap and above the vibrations, and the polarisability is by Clausius and Mossotti's relation. A single permittivity is a mean over directions, and the single index and the reflectance follow from the mean electronic permittivity. The principal indices are listed lowest first, and the birefringence is their spread.", "Tensors have x along a and y in the plane of a and b, and a Born tensor is that of the atom at its site's listed position, with a row for each direction of the field. An element's sites are numbered in the structure's order.", "The structure's stability wasn't tested in HSE06.", "The remaining notes are on the crystal's structure and ground state.", "The gap of an oxide of Zn, Cd, In or tetravalent Sn in r²SCAN is often half the real one."], "caution": "Some of these results are doubtful; see the notes after them.", "values": {"electronic_permittivity": 4.07, "refractive_index": 2.02, "principal_refractive_indices": [1.999, 1.999, 2.052], "birefringence": 0.054, "reflectance_below_the_gap": 0.114, "electronic_polarisability_Å3_per_formula_unit": 12.4, "electronic_permittivity_tensor": [[3.99, 0, 0], [0, 3.99, 0], [0, 0, 4.21]], "born_charges_e": [{"site": "Cd", "mean": 2.11, "tensor": [[2.13, 0, 0], [0, 2.13, 0], [0, 0, 2.09]]}, {"site": "Zn1", "mean": 2.17, "tensor": [[2.09, 0, 0], [0, 2.09, 0], [0, 0, 2.33]]}, {"site": "Zn2", "mean": 2.13}, {"site": "Zn3", "mean": 2.17, "tensor": [[2.1, 0, 0], [0, 2.1, 0], [0, 0, 2.31]]}, {"site": "O1", "mean": -2.15, "tensor": [[-2.14, 0, 0], [0, -2.14, 0], [0, 0, -2.18]]}, {"site": "O2", "mean": -2.17, "tensor": [[-2.12, 0, 0], [0, -2.12, 0], [0, 0, -2.27]]}, {"site": "O3", "mean": -2.18, "tensor": [[-2.11, 0, 0], [0, -2.11, 0], [0, 0, -2.31]]}, {"site": "O4", "mean": -2.09, "tensor": [[-2.09, 0, 0], [0, -2.09, 0], [0, 0, -2.08]]}]}, "structure": {"cell": {"a": 3.299, "c": 10.877}, "sites": [["Cd", "1a", 0, 0, 0], ["Zn", "1a", 0, 0, 0.4951], ["Zn", "1b", "1/3", "2/3", 0.2587], ["Zn", "1b", "1/3", "2/3", 0.7311], ["O", "1a", 0, 0, 0.2029], ["O", "1a", 0, 0, 0.6755], ["O", "1b", "1/3", "2/3", 0.4393], ["O", "1b", "1/3", "2/3", 0.9098]], "relaxed_in": "r²SCAN", "starting_structure": "a calculated one from the Materials Project"}, "ground_state": {"method": "r²SCAN", "program": "dft", "energy_above_hull_meV_per_atom": 56, "magnetic_order": "none"}, "notes_on_the_results": {"notes": ["Those differ slightly, which adds to the error of any difference between the runs, and can by itself fail a check.", "The field's first k-mesh was too coarse, so HSE06's response is from a finer one.", "Where the gap without exact exchange is narrow or closed, as it is here, HSE06's electronic permittivity can be far off.", "The remaining notes are on the crystal's structure and ground state.", "Another structure of this formula, one from Alexandria in space group Pmn2_1, lies 31 meV per atom below the crystal."]}, "run_times": {"this_property": ["HSE06 single point (8 atoms, 98 k-points): 15 s on 16 vCPUs (AMD EPYC).", "HSE06 DFPT permittivity and Born charges with their ground state (8 atoms, 98 k-points): 4.4 min on 16 vCPUs (AMD EPYC).", "HSE06 DFPT permittivity and Born charges with their ground state (8 atoms, 432 k-points, further k-points of its own for the field's response): 1.7 min on 32 vCPUs (AMD EPYC).", "Together these used 2.2 vCPU-hours."]}}